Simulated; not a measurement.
{"film": "amorphous In–Zn oxide (In:Zn = 1:2)", "defect": "one added H", "method": "Plane-wave PAW DFT in VASP 6.6.1, with the potentials In_d, Ga_d_GW, Zn, O and H, at 450 eV, in a periodic amorphous cell of about 72 metal atoms, made self-consistent at the one k-point (¼, ¼, ¼). Each run begins with a rough one in PBEsol, which in a charged cell gives a BRMIX warning, as it starts from neutral atoms. Every run is a single point at a structure that r²SCAN relaxed in our DFT code, in a cell that a learned potential had quenched. A defect's structure is a minimum from a search about one site. It needn't be the lowest there, nor its charge the stable one. The cell has one defect for about 100 O, and a uniform background cancels any charge. Its O are matched to the perfect film's by the least movement, which also names any vacant site, and a distance from the defect is from the nearest of that site and its H. The O K edge is the absorption of X-rays by one O's 1s electron, in the dipole approximation, as the mean of three polarisations. The cell is made self-consistent, without spin, with a whole 1s electron or half of one taken from that O and from the cell, in the meta-GGA r²SCAN or LAK. With that density held, the empty levels are found at four special k-points. A line's energy is its level, plus the cost in total energy of the whole hole in the same functional, plus one constant for each method, which puts crystalline ZnO's highest peak at 537.6 eV, the median of seven published spectra, which span 1.1 eV. Lines are Gaussians, 1 eV wide at half height, and there are no vibrations or excitations of a second electron. Everything is for 528 to 548 eV. The edge is where the cross-section first reaches 0.25 Mb, the mean energy is weighted by it, and a peak is a maximum that stands out by 3% of the highest. An initial-state shift is the depth of r²SCAN's 1s level with no hole, less the mean in the perfect cell. For that, the levels of the half of the atoms that lie furthest from the defect are aligned with the perfect cell's. The O is the hydroxyl's, or at a vacancy the one within 4 Å whose level the vacancy changes most, up or down. It's compared with the O at the same site of the perfect film. A film's spectrum would be the mean over all its O. The initial-state shifts aren't corrected for the charged defect's periodic images or background. In, Ga and Zn count as bonded to O within 2.65, 2.35 and 2.5 Å, and to H within 2.45, 2.2 and 2.25, and H to O within 1.3.", "film's_making": "The film is modelled by 7 cubic, periodic and stoichiometric cells of 156 atoms, with no surface and no hydrogen of their own. A learned potential cooled each from a melt, at 10 K/ps from 1,900 to 700 K, at no pressure. 1 more of this film's cells was dropped for beginning to crystallise. r²SCAN relaxed the cells to zero pressure, though a cube keeps a shear stress of about 1 GPa, and aged them: it put a vacancy (neutral, and +2) or a proton at each O, or a hydride beside each metal atom, relaxed, undid that and relaxed again, and kept any form that was over 0.04 eV lower with no O–O or metal–metal bond. A wider search can still find lower ones. A sputtered or ALD film isn't made so, and its structure may differ.", "known_errors": "At three sites in r²SCAN with a whole hole, a 3×3×3 mesh in place of the four k-points changed the cross-section by 1% on average, and moved the edge and peaks by at most 0.1 eV, though a faint peak can come or go. No larger cell was tried, and no second code has repeated a spectrum.", "lab_check": "Six measured peaks of crystalline β-Ga₂O₃, In₂O₃ and Mg(OH)₂ were compared with our nearest ones. On the scale that we had fixed beforehand, from the highest peaks of ZnO and MgO, r²SCAN's with a whole hole were 1.0 eV off on average, or 30% of the peaks' spacing, which misses our bar of 15%. That matched different peaks of MgO, so after seeing the spectra we set the scale here on ZnO alone. On it the miss is 0.5 eV (15%) with a whole hole in either functional, which is no fresh test. Half a hole does as well on the oxides, but gives no separate first peak in the hydroxide. The heights weren't checked, and we found no measured spectrum of a film like these or of a defect.", "series": "O K edges: added H atoms in amorphous In–Zn oxide (In:Zn = 1:2)", "cell": {"name": "cell 7, site 91", "atoms_with_no_defect": "In24 Zn48 O84", "side_Å": 12.44, "film's_density_g/cm³": 6.17}, "charge": "+1", "hydrogen_is": "a hydroxyl", "atoms_within_4_Å_of_the_defect_or_described_below,_by_their_numbers_in_this_cell,_xyz_in_Å": "H 156: 0.00 0.00 0.00; O 131: -0.18 -0.11 0.95; Zn 37: 0.64 -1.95 1.29; O 114: 1.44 -0.25 -1.95; Zn 27: -0.98 0.24 -2.32; Zn 61: -2.10 0.69 1.30; O 89: 1.94 1.78 0.11; Zn 46: 2.68 -0.02 -0.27; In 12: 0.84 1.71 1.91; O 150: -0.57 2.18 -1.63; Zn 41: 1.33 1.71 -1.76; O 91: 0.06 -3.05 -0.22; O 139: 2.53 -1.46 1.03; O 145: -2.89 -1.22 0.35; O 92: -1.14 -1.81 -2.41; In 1: 0.90 -2.47 -2.11; O 90: -1.18 2.48 1.96; O 109: -2.85 0.70 -1.97; In 9: -2.07 -2.90 -0.74; Zn 36: -2.45 2.44 -1.12; O 94: -0.08 0.72 3.62; O 155: -3.38 2.06 0.59", "O": "atom 131", "is": "a hydroxyl's O", "neighbours_(and_how_many_O_each_metal_has)": "Zn at 2.05 Å (4 O), Zn at 2.10 Å (5 O), In at 2.30 Å (6 O); H at 0.969 Å", "from_the_defect_Å": 0.97, "in_the_perfect_film": "Zn at 1.92 Å (4 O), Zn at 1.94 Å (4 O), In at 2.15 Å (6 O)", "moved_from_there_Å": 0.11, "initial-state_shift_in_r²SCAN_eV": 1.2, "of_which_the_change_from_the_perfect_film_eV": 1.69, "absorption_in_the_perfect_film": {"cross-section_in_Mb_at_every_0.5_eV_from_528_eV": {"r²SCAN, whole hole": "0.00 0.00 0.00 0.01 0.02 0.07 0.17 0.33 0.57 0.88 0.99 0.86 0.72 0.67 0.63 0.60 0.62 0.66 0.68 0.67 0.65 0.62 0.61 0.60 0.49 0.42 0.43 0.44 0.41 0.40 0.40 0.39 0.41 0.43 0.42 0.41 0.40 0.40 0.40 0.38 0.33", "r²SCAN, half a hole": "0.00 0.00 0.01 0.03 0.07 0.14 0.24 0.39 0.61 0.85 0.95 0.89 0.83 0.76 0.71 0.70 0.77 0.82 0.81 0.79 0.77 0.77 0.80 0.70 0.58 0.57 0.58 0.54 0.50 0.48 0.45 0.48 0.50 0.47 0.45 0.46 0.46 0.47 0.46 0.40 0.38", "LAK, whole hole": "0.00 0.00 0.00 0.01 0.03 0.08 0.18 0.36 0.62 0.92 0.99 0.82 0.68 0.63 0.60 0.59 0.60 0.64 0.65 0.64 0.63 0.60 0.59 0.58 0.49 0.40 0.41 0.42 0.40 0.39 0.39 0.38 0.40 0.43 0.42 0.41 0.39 0.39 0.39 0.37 0.32"}, "peaks_in_eV_(and_Mb)": {"r²SCAN, whole hole": "532.9 (1.00), 536.9 (0.69), 544.4 (0.43)", "r²SCAN, half a hole": "533.0 (0.95), 536.5 (0.82), 538.9 (0.80), 543.9 (0.51)", "LAK, whole hole": "532.8 (1.01), 536.9 (0.65), 544.5 (0.43)"}, "edge_eV": {"r²SCAN, whole hole": 531.28, "r²SCAN, half a hole": 531.05, "LAK, whole hole": 531.21}, "mean_energy_eV": {"r²SCAN, whole hole": 538.44, "r²SCAN, half a hole": 538.51, "LAK, whole hole": 538.38}}, "absorption_with_the_defect": {"cross-section_in_Mb_at_every_0.5_eV_from_528_eV": {"r²SCAN, whole hole": "0.00 0.00 0.00 0.00 0.00 0.00 0.00 0.00 0.02 0.08 0.20 0.45 0.79 1.14 1.26 1.10 0.95 0.83 0.75 0.74 0.70 0.75 0.95 1.00 0.77 0.59 0.52 0.51 0.49 0.43 0.44 0.52 0.54 0.52 0.49 0.46 0.46 0.48 0.42 0.34 0.32", "r²SCAN, half a hole": "0.00 0.00 0.00 0.00 0.00 0.00 0.00 0.01 0.02 0.06 0.14 0.27 0.49 0.85 1.08 1.02 0.91 0.84 0.83 0.77 0.74 0.88 1.15 1.25 1.04 0.81 0.72 0.68 0.58 0.55 0.62 0.65 0.65 0.63 0.58 0.57 0.62 0.57 0.45 0.39 0.41", "LAK, whole hole": "0.00 0.00 0.00 0.00 0.00 0.00 0.00 0.00 0.02 0.09 0.23 0.48 0.81 1.12 1.25 1.12 0.97 0.83 0.72 0.72 0.70 0.70 0.85 0.96 0.80 0.60 0.51 0.49 0.49 0.45 0.41 0.47 0.51 0.50 0.49 0.46 0.45 0.47 0.44 0.36 0.31"}, "peaks_in_eV_(and_Mb)": {"r²SCAN, whole hole": "534.9 (1.27), 539.3 (1.02), 543.9 (0.54)", "r²SCAN, half a hole": "535.1 (1.08), 539.4 (1.26), 543.5 (0.65), 546.0 (0.62)", "LAK, whole hole": "534.9 (1.25), 539.4 (0.96), 544.1 (0.51)"}, "edge_eV": {"r²SCAN, whole hole": 533.13, "r²SCAN, half a hole": 533.42, "LAK, whole hole": 533.05}, "mean_energy_eV": {"r²SCAN, whole hole": 539.34, "r²SCAN, half a hole": 539.95, "LAK, whole hole": 539.3}}, "change_from_the_perfect_film_eV": {"edge": {"r²SCAN, whole hole": 1.84, "r²SCAN, half a hole": 2.37, "LAK, whole hole": 1.84}, "mean energy": {"r²SCAN, whole hole": 0.91, "r²SCAN, half a hole": 1.44, "LAK, whole hole": 0.92}}, "run_times": ["r²SCAN ground state, with core levels and field gradients, in VASP, 2 runs (156 to 157 atoms): 508 to 590 s each on 16 vCPUs (AMD EPYC, Intel Xeon).", "r²SCAN single point with a core hole, and its absorption at that density, in VASP, 2 runs (156 to 157 atoms): 1,693 to 2,054 s each on 16 vCPUs (Intel Xeon).", "r²SCAN single point with half a core hole, and its absorption at that density, in VASP, 2 runs (156 to 157 atoms): 1,724 to 2,012 s each on 16 vCPUs (AMD EPYC).", "LAK single point with a core hole, and its absorption at that density, in VASP, 2 runs (156 to 157 atoms): 1,321 to 1,988 s each on 16 vCPUs (AMD EPYC, Intel Xeon).", "LAK ground state, with core levels and field gradients, in VASP, 2 runs (156 to 157 atoms): 794 to 974 s each on 16 vCPUs (AMD EPYC)."]}